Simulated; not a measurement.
{"formula": "Cs3Bi2Br9", "space_group": "P-3m1", "property": "point defect", "of": {"defect": "Se on Br's site", "site": ["Br", "3e", 0.5, 0, 0]}, "method": {"name": "DD-RSH-CAM supercell at one k-point, with the atoms held where r²SCAN+rVV10 left them after a search in PBEsol, and corrected for its size", "program": "VASP 6.6.1, with our DFT code for the band gap and the permittivities, and pydefect 0.10.1 for the correction", "known_error": "Four deep acceptors' levels were 0.4 to 1.2 eV deeper than measured."}, "notes": ["The exact exchange is cut off at 8.0 Å, the radius of a sphere of the supercell's volume, but the nearest images lie only 9.8 Å apart. A bond's or an ion's electrons spread over an Å or two, so they partly exchange with their own copies, which lowers the valence band, and can put a level in DD-RSH-CAM too high in the gap by perhaps 0.2 eV.", "The remaining notes are on the crystal's structure and ground state.", "Without spin–orbit coupling, the gap in r²SCAN+rVV10 of a compound of Pb, Bi or Po can be far wider than the real one, as it is in PbTe and Bi₂Te₃.", "With spin–orbit coupling a gap in r²SCAN+rVV10 is usually too narrow, so it needn't be nearer the real one than the gap without."], "caution": "Some of these results are doubtful; see the notes after them.", "values": {"stable_charges": null, "transition_levels": null}, "structure": {"cell": {"a": 7.896, "c": 9.798}, "sites": [["Cs", "1a", 0, 0, 0], ["Cs", "2d", "1/3", "2/3", 0.336], ["Bi", "2d", "1/3", "2/3", 0.8068], ["Br", "3e", 0.5, 0, 0], ["Br", "6i", 0.1638, 0.8362, 0.6593]], "relaxed_in": "r²SCAN+rVV10", "starting_structure": "a measured one from the Crystallography Open Database"}, "ground_state": {"method": "r²SCAN+rVV10", "program": "our DFT code", "energy_above_hull_meV_per_atom": 0, "magnetic_order": "none"}, "notes_on_the_results": {"notes": ["Charges from +3 to −1 were calculated, in a supercell of 56 atoms whose images lie 9.8 Å apart. There, at one mean-value k-point, away from Γ, VASP relaxed 20 defect structures with PBEsol, and then, with r²SCAN+rVV10, the best at each charge that the defect held. A relaxation stops, often at its first step in the second functional, once it is predicted to gain under 4 meV more in the first or 8 meV in the second, and that gain is counted. One that runs out of steps may have up to 50 meV left. The size correction (after Kumagai and Oba) uses a static permittivity taken as 9.5 to 9.7 by axis. In our DFT code's perturbation theory with r²SCAN a polar vibration is too near zero in frequency to fix the permittivity, and that vibration is taken as real and very soft. Of two sites it is on the one that is lowest at a charge of −1, by 0.11 eV in PBEsol. Its other charges were started only there, and on another site its levels may differ.", "VASP then ran DD-RSH-CAM on five of the defect's structures and on the perfect cell, with the atoms held. Those are the states that were stable in r²SCAN or might become so, and the hybrid hasn't tested any other charge. The valence-band top is the perfect cell's highest level, moved by r²SCAN's step from its k-point to the true top, and the gap of 4.0 eV is DD-RSH-CAM's by our DFT code. These values leave out spin–orbit coupling, which narrows the ground state's gap by 0.85 eV. DD-RSH-CAM's share of exact exchange falls from 100% at short range to 26% at long range, which is the inverse of the crystal's electronic permittivity, and is half way between at 0.4 Å.", "Its levels in DD-RSH-CAM aren't settled, since the exact exchange reaches too far for a supercell of this shape.", "Counting from the valence-band top, the study from r²SCAN+rVV10's energies, in HSE06's gap of 3.1 eV, has (+1/0) at 0.75 eV; (0/−1) at 0.95 eV. That puts (+1/0) 2.38 eV and (0/−1) 2.18 eV below HSE06's conduction-band bottom.", "These further numbers aren't settled. By DD-RSH-CAM's own states, at +3, +2, +1, 0 and −1, (+3/+1) lies 0.50 eV above the valence-band top, (+1/0) lies 1.56 eV above the valence-band top and (0/−1) lies 1.56 eV above the valence-band top.", "Another form of this crystal is 4 meV per atom lower, so this one may be unstable to a distortion that this supercell can't hold."]}, "run_times": {"this_property": ["Our DFT code, r²SCAN DFPT permittivity and Born charges with their ground state (14 atoms, 36 k-points, further k-points of its own for the field's response): 15 s on 16 vCPUs (AMD EPYC).", "Our DFT code, RPA@r²SCAN dielectric matrix at one q-point with its ground state (14 atoms, 1 k-point, 2,207 empty bands, 100 eV screening cutoff): 48 s on 16 vCPUs (AMD EPYC).", "Our DFT code, DD-RSH-CAM single point (14 atoms, 18 k-points): 1.7 min on 16 vCPUs (AMD EPYC).", "Our DFT code, DD-RSH-CAM's screened stand-in single point with band energies (14 atoms, 18 k-points, bands at 2 k-points): 1.9 min on 16 vCPUs (Intel Xeon).", "Our DFT code, r²SCAN single point, 2 runs (14 atoms): 8 s (18 k-points) and 23 s (100 k-points) on 4 vCPUs (AMD EPYC).", "Our DFT code, r²SCAN single point with band energies (14 atoms, 18 k-points, bands at 45 k-points): 11 s on 16 vCPUs (AMD EPYC).", "Our DFT code, r²SCAN single point with band energies (14 atoms, 18 k-points, bands at 15 k-points): 18 s on 4 vCPUs (AMD EPYC).", "Our DFT code, HSE06 single point with band energies (14 atoms, 18 k-points, bands at 2 k-points): 85 s on 16 vCPUs (Intel Xeon).", "Our DFT code, r²SCAN single point with band energies (14 atoms, 36 k-points, bands at 4 k-points): 14 s on 4 vCPUs (Intel Xeon).", "Our DFT code, r²SCAN DFPT Γ-point phonons, permittivity and Born charges with their ground state (14 atoms, 36 k-points, further k-points of its own for the field's response): 56 s on 16 vCPUs (Intel Xeon).", "pydefect, finite-size charge corrections, 25 runs: 2 to 3 s each on 4 vCPUs, summing to 52 s.", "Its runs, timed or not, include those on the perfect crystal, and the semilocal search for the defect's structures."]}}